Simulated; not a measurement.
{"formula": "BiFeO3", "space_group": "R-3c", "property": "magnetocrystalline anisotropy and orbital moments", "method": {"name": "r²SCAN with spin–orbit coupling, in the projected form, by second variation, without the spins' canting", "program": "dft", "known_error": "On insulators with first-row d³ or high-spin d⁵ ions in our tests, it missed the measured anisotropy by up to 0.35 meV per magnetic atom. On eight of those in the DFT code, second variation missed by up to 0.13 meV, which was half of that crystal's measured value, and gave the wrong sign for one with a tiny anisotropy. r²SCAN has no unique form for spins that can tilt. On 60 random magnets with small cells, in the DFT code but with older PAW data and coarser k-meshes, the spin–orbit part in its multicollinear form, which we trust less, differed from the projected form's by a median of 21%, and had the other sign for 6."}, "notes": ["In the calculated order, spins are opposed in all of the Fe–Fe pairs at 3.91 Å and in none at 5.48 Å. The real crystal's pattern can be another.", "Spin–orbit coupling is added to the collinear state by second variation. In r²SCAN the spin moments within atomic spheres are Fe ±3.82 μB. This calculation leaves out the U, so its moments and gap differ from the ground state's. Without spin–orbit coupling, and on a rough k-mesh, the gap is about 1.6 eV.", "With so heavy an element, second variation can be a third off a self-consistent result.", "None of the insulators with first-row d³ or high-spin d⁵ ions that we set against measurement had a measured anisotropy over 0.3 meV per magnetic atom. Where the calculated one was larger, PBE and r²SCAN have differed by as much as a factor of two or three.", "The anisotropy is for 0 K, and includes the dipolar energy. We haven't tested the orbital moments against measurements.", "The remaining notes are on the crystal's structure and ground state.", "In our tests on oxides, the gap in r²SCAN with a U missed measured ones by 0.5 eV on average, and was about as often too wide as too narrow.", "With spin–orbit coupling a gap in r²SCAN+U is usually too narrow, so it needn't be nearer the real one than the gap without.", "r²SCAN+U can choose the wrong magnetic order, or give one to a crystal that really has none."], "caution": "Some of these results are doubtful; see the notes after them.", "structure": {"cell": {"a": 5.582, "c": 13.308}, "sites": [["Bi", "6a", 0, 0, 0.25], ["Fe", "6b", 0, 0, 0], ["O", "18e", 0.4163, 0, 0.25]], "relaxed_in": "r²SCAN+U (U = 2.5 eV on Fe)", "starting_structure": "a calculated one from the Open Quantum Materials Database"}, "values": {"anisotropy_constant_MJ_per_m3": -0.84, "anisotropy_energy_meV_per_magnetic_atom": -0.31, "easy_plane_at_right_angles_to": "c", "direction_is_clear_of_the_known_error": false, "orbital_moments_μB": {"spins along c": {"Fe": 0.018}, "spins along a": {"Fe": 0.018}}}, "ground_state": {"method": "r²SCAN+U", "program": "dft", "energy_above_hull_meV_per_atom": 65, "magnetic_order": "antiferromagnetic"}, "notes_on_the_results": {"notes": ["The spins come out lying in the plane at right angles to c. Along c they cost 0.314 meV per magnetic atom more, so K = −0.84 MJ/m³, to within about 0.01 from the k-points and their smearing. In our tests on insulators semilocal functionals have missed by as much as this K, so which direction is easiest is in some doubt.", "In meV per magnetic atom, the energy along a less that along c is made of −0.317 from spin–orbit coupling in second variation and +0.002 from the dipolar fields between the atoms (without a sample's shape). Half the change in each element's spin–orbit energy is Bi −0.159, Fe −0.175, O +0.003. That splits what two elements cause together equally between them, and would add up to the first part if second order were exact.", "Orbital moments are means over a site's atoms, projected on orthogonalised (Löwdin) atomic orbitals, in second variation, and positive where parallel to the atom's spin.", "The dipolar part is summed over the spin density of the run without spin–orbit coupling. It leaves out each atom's field on itself, taking an atom to be all the points that lie nearest to it. With touching spheres as the atoms, it would be +0.005 meV per magnetic atom, in place of +0.002.", "In its projected form, r²SCAN sees the spin density only along the direction that is being tested, so a tilt of the spins away from that direction has no exchange field. Symmetry lets the spins cant when they lie along some of these directions. The projected form leaves out the energy of that canting, which can exceed the whole anisotropy, and reverse its sign. Second variation in the multicollinear form, which includes canting but can also give an ion a false anisotropy, above all one of spin ½, would make the whole energy along a less that along c −0.352 meV per magnetic atom, in place of −0.314.", "The finest k-mesh has 640 points, with a smearing of 0.05 eV. The directions are compared by their free energies at that smearing. The PAW data and the cutoff, of 594 eV, are the defaults of the DFT code.", "The remaining notes are on the crystal's structure and ground state.", "Another structure of this formula, a measured one (COD 2102909) in space group R3c, lies 62 meV per atom below the crystal."]}, "run_times": {"this_property": ["r²SCAN single point (10 atoms, 80 k-points, spin-polarised): 9 s on 4 vCPUs (Intel Xeon).", "NumPy and SciPy, dipolar sum over the spin density: 5 s on 4 vCPUs (Intel Xeon).", "r²SCAN single point with force-theorem magnetic anisotropy, continued from the converged state, 2 runs (10 atoms, 80 k-points, 640-point k-mesh for the non-self-consistent bands, spin-polarised): 69 s to 1.7 min each on 4 vCPUs (Intel Xeon).", "Together these used 12 vCPU-minutes."]}}